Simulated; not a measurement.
{"formula": "Zr2TaC3", "space_group": "I4/mmm", "property": "relaxed structure and formation energy", "method": {"name": "r²SCAN", "program": "dft", "known_error": "On alloys and other crystals with few anions or none in our tests, it missed measured formation enthalpies by 0.05 eV per atom and volumes by 1.5% on average. Its competing phases and elements may have used any of our builds. Put on one zero, their energies agreed within 0.13 meV per atom in nine of ten, but about one magnetic run in fifty ended in another state."}, "notes": ["A learned potential took the relaxation's first steps, and DFT finished it. No distortion of lower symmetry was looked for, except any that an order of spins or orbitals brings, so the crystal may be unstable against one.", "The values with spin–orbit coupling rest on a further run, with no atom moved. All the others leave it out.", "The hull is built from a list of measured and predicted phases of these elements, in the same method. Most of those were relaxed by a learned potential and then loosely by DFT, which in a few left the potential's cell as it was.", "In our tests the cohesive energies of 22 transition metals missed by 0.4 eV per atom on average, and a compound carries its elements' errors in proportion.", "The states at the Fermi level are averaged over about 0.1 eV.", "A label such as C1 counts that element's sites, in the structure's order.", "The formation energy is relative to ω-Zr (lower in r²SCAN than its usual form), bcc Ta and graphite."], "caution": "Some of these results are doubtful; see the notes after them.", "structure": {"cell": {"a": 3.271, "c": 13.836}, "sites": [["Zr", "4e", 0, 0, 0.3345], ["Ta", "2a", 0, 0, 0], ["C", "2b", 0, 0, 0.5], ["C", "4e", 0, 0, 0.1614]], "relaxed_in": "r²SCAN", "before_relaxation": {"source": "a calculated one from the Alexandria database", "space_group": "I4/mmm", "cell": {"a": 3.28, "c": 13.901}, "sites": [["Zr", "4e", 0, 0, 0.3342], ["Ta", "2a", 0, 0, 0], ["C", "2b", 0, 0, 0.5], ["C", "4e", 0, 0, 0.1616]]}}, "values": {"formation_energy_eV_per_atom": -0.91, "energy_above_hull_meV_per_atom": 30, "cohesive_energy_eV_per_atom": 7.94, "band_gap_eV": 0.0, "states_at_fermi_level_per_eV_per_atom": 0.21, "unenhanced_sommerfeld_coefficient_mJ_per_K2_per_mol_of_atoms": 0.51, "density_g_per_cm3": 8.96, "volume_Å3_per_atom": 12.34, "magnetic_order": "none", "formation_energy_with_spin_orbit_eV_per_atom": -0.907, "band_gap_with_spin_orbit_eV": 0.0, "states_at_fermi_level_with_spin_orbit_per_eV_per_atom": 0.22, "dimensions_of_bonding": 3, "is_polar": false, "nearest_neighbours_Å": {"Ta–C": 2.23, "Zr–C": 2.29}, "neighbours": {"Zr": "6 C (1 at 2.29, 4 at 2.31 and 1 at 2.40 Å), 4 Ta at 3.25 Å and 8 Zr (4 at 3.27 and 4 at 3.29 Å) [ZrC₆ octahedron]", "Ta": "6 C (2 at 2.23 and 4 at 2.31 Å), 8 Zr at 3.25 Å and 4 Ta at 3.27 Å [TaC₆ octahedron]", "C1": "2 Zr at 2.29 Å and 4 Ta at 2.31 Å", "C2": "1 Ta at 2.23 Å and 5 Zr (4 at 2.31 and 1 at 2.40 Å)"}, "lowest_mixture_of_other_formulas": [{"formula": "Zr3TaC4", "space_group": "Cmmm", "share_of_atoms": 0.667, "formation_energy_eV_per_atom": -0.959, "structure_is_from": "Alexandria"}, {"formula": "ZrTaC2", "space_group": "R-3m", "share_of_atoms": 0.333, "formation_energy_eV_per_atom": -0.897, "structure_is_from": "the Materials Project"}], "energy_above_that_mixture_meV_per_atom": 28}, "notes_on_the_results": {"notes": ["Through its 6 C, Zr shares edges with 8 Zr and 4 Ta, and corners with 5 Zr (Zr–C–Zr 177 to 180°) and 1 Ta. Through its 6 C, Ta shares edges with 8 Zr and 4 Ta, and corners with 2 Zr and 4 Ta (Ta–C–Ta 180°).", "The crystal lies 30 meV per atom above another structure of this formula, one from our own calculations in space group C2/m. That structure has a formation energy of −0.940 eV per atom and 12.3 Å³ per atom, and is listed with 12 atoms in its primitive cell. On its own mesh of k-points, that structure's gap is zero in r²SCAN.", "No lower state came from starting with parallel spins."]}, "run_times": {"relaxation_and_ground_state": ["The learned potential PET-MAD, first guess at the structure, which DFT may not use (6 atoms): 13 s on 4 vCPUs (Intel Xeon).", "r²SCAN single point, 5 runs (6 atoms): from 3 s (147 k-points, spin-polarised) to 13 s (512 k-points, spin-polarised, light settings) on 4 vCPUs, summing to 31 s.", "r²SCAN relaxation, 2 runs (6 atoms): 6 s (1,125 k-points, 4 steps) and 8 s (512 k-points, 5 steps) on 4 vCPUs.", "r²SCAN single point with band energies (6 atoms, 576 k-points, bands at 255 k-points): 11 s on 4 vCPUs (Intel Xeon 6975P-C).", "r²SCAN single point with density of states (6 atoms, 243 k-points, 1,944-point k-mesh for the density of states): 12 s on 4 vCPUs (Intel Xeon Platinum 8488C).", "r²SCAN+SOC single point with density of states (6 atoms, 243 k-points, 1,944-point k-mesh for the density of states): 20 s on 4 vCPUs (Intel Xeon 6975P-C).", "Together these used 6.7 vCPU-minutes."]}}